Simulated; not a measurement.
{"formula": "MgIrZnSi", "space_group": "P-3m1", "property": "orbital make-up of the electronic states", "method": {"name": "r²SCAN, with Löwdin's projections of the states", "program": "our DFT code", "known_error": "In our tests on 61 crystals, our DFT code and VASP agreed within 0.05 eV on a centre and 1 point on a share nine times in ten, but another choice of orbitals often changes a share by 10 to 60% of itself, and typically moves a centre by 0.1 eV, or by 0.3 for an early metal's d and 0.7 for a metal's p."}, "notes": ["Our DFT code projects the states on free atoms' orbitals, made orthogonal by Löwdin's method, and our own script averages over energy, so counts and shares are approximate.", "A shell's centre is the mean energy of the middle 80% of its filled states, over all its element's atoms, and its marks are the means around their 10% and 90% points. Its count includes its share of the bonds, so a formally empty shell has one too.", "In our tests against measurement (in arXiv:1505.05245 and arXiv:2007.11150), r²SCAN put the d states of Zn and Cd 1.6 to 3.2 eV too high.", "Energies are from the Fermi level, and states are counted down to −12 eV, or −17 for Zn 3d and Si 3p. A shell may have gaps between its marks, so its centre is a mean and needn't be a level. Weight in a distant band can pull a mark far out, and the centre too.", "Densities of states are of both spins, and are converged to about 5%, except beside narrow peaks and in dips. Those at the Fermi level are averaged over about 0.1 eV, so beside a steep edge they take in its tail.", "The rest of the states lies in shells that aren't named, such as most elements' outer s, or in no orbital, as between the atoms. Most metals' empty p shells aren't projected on, so their neighbours' counts and shares take in part of that weight.", "These states are calculated without spin–orbit coupling, which would split Ir 5d."], "structure": {"cell": {"a": 4.108, "c": 8.527}, "sites": [["Mg", "2d", "1/3", "2/3", 0.089], ["Ir", "2d", "1/3", "2/3", 0.7426], ["Zn", "2d", "1/3", "2/3", 0.4305], ["Si", "2c", 0, 0, 0.2586]], "relaxed_in": "r²SCAN", "starting_structure": "a calculated one from the Open Quantum Materials Database"}, "values": {"filled_shells": {"Ir 5d": {"electrons_per_atom": 8.4, "centre_eV": -3.4, "lower_mark_eV": -5.9, "upper_mark_eV": -1.5}, "Zn 3d": {"electrons_per_atom": 10.0, "centre_eV": -7.42, "lower_mark_eV": -7.8, "upper_mark_eV": -6.7}, "Si 3p": {"electrons_per_atom": 3.3, "centre_eV": -4.05, "lower_mark_eV": -7.1, "upper_mark_eV": -0.7}}, "states_at_the_fermi_level_per_eV_per_atom": 0.16, "mean_states_per_eV_per_atom_in_ranges_from_the_fermi_level": {"−1.5 to 0 eV": 0.39, "−0.3 to 0 eV": 0.19, "0 to 0.3 eV": 0.15, "0 to 1.5 eV": 0.15}, "shares_at_the_fermi_level_percent": {"Si 3p": 38, "Ir 5d": 32, "Zn 3d": 1, "the rest": 29}, "states_at_the_fermi_level_per_eV_per_atom_of_its_element": {"Ir 5d": 0.21, "Zn 3d": 0.007, "Si 3p": 0.25}}, "ground_state": {"method": "r²SCAN", "program": "our DFT code", "energy_above_hull_meV_per_atom": 22, "magnetic_order": "none"}, "notes_on_the_results": {"notes": ["Within 1.5 eV of the Fermi level the density of states, per eV and atom and averaged over about 0.1 eV, is highest (0.57) at −0.65 eV. It stays above half of that from −1.98 to −0.38 eV, which reaches beyond those 1.5 eV. Within 1.5 eV of the Fermi level it is lowest (0.12) at +0.75 eV."]}, "run_times": {"this_property": ["Our DFT code, r²SCAN single point with density of states (8 atoms, 400 k-points, 2,592-point k-mesh for the density of states): 9 s on 16 vCPUs (AMD EPYC)."]}}